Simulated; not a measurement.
{"series": "Hf0.5Zr0.5O2 with 2 X on cation sites, in a cell of 32 formula units, as a (001) film at +3% strain", "what_changes": "the element X", "about": "These values are gathered from the members' own records, and the series may have further members that aren't given here. A pair of members is compared in the methods that have both. The methods disagree on it if two put it in opposite orders, each by more than any stated margin, and it's otherwise too close to tell if one is within that margin. Signs are counted likewise. A percentage is null where the mean size is within the margin. Agreement between methods doesn't show that they're right.", "quantities": [{"quantity": "the monoclinic (P2₁/c) phase's energy over that of the polar phase in the film's named orientation, in meV per formula unit", "methods_and_checks": ["DFT, from structures that the learned potential PET-MAD proposed. Each semilocal functional has its own relaxations, and any other method is a single point on those of r²SCAN+rVV10. A film is a bulk cell, strained from its own composition's stress-free polar phase. This phase takes its lowest orientation on that plane in r²SCAN+rVV10, while the polar one that it's set against isn't turned. The other methods mostly keep that orientation, which needn't be their lowest. The nearest checks against measurements follow, for r²SCAN+rVV10. The tetragonal phase's energy over the monoclinic's at 0 K, against the heats of that change in hot HfO2 and ZrO2: 28% too high on 2 values (mark 30%); the change is 98% off. This missed our marks. Whether the dopants with which one lab found a high remanent polarisation (Y, La, Sr, Ba, Nd, Sm and Er) favour polar over monoclinic HfO2, at 6.25%, more than those with a low one (Al, Ga, In, Mg, Co and Ni): 42 of 42 pairs go the right way. This met our marks. The order within either group wasn't tested. Which way HfO2's phases move with more Y, Sr, Ba, Mg or Ce, against experiment: 5 of 6 go the right way. This met our marks. The wrong one is Mg's."], "members": [{"member": "Si", "note": "No value, as the polar phase relaxed to a structure nearer to the monoclinic phase."}, {"member": "Ge", "note": "No value, as the polar phase relaxed to a structure nearer to the monoclinic phase."}, {"member": "Ce", "r²SCAN+rVV10": -88.7, "r²SCAN": -102.6, "PBEsol": -105.7, "LDA": -97.2, "HSE06": -115.0}, {"member": "Ti", "note": "The polar phase isn't kept in r²SCAN.", "r²SCAN+rVV10": -97.0, "PBEsol": -114.2, "LDA": -110.1, "HSE06": -115.2}], "agreement": {"margin": 2.0, "all methods": {"on_each_member's_sign": {"agree": 2, "disagree": 0}, "on_each_pair's_order": {"agree": 0, "disagree": 0, "too_close_to_tell": 1}}, "PBEsol against r²SCAN+rVV10": {"on_each_member's_sign": {"agree": 2, "disagree": 0}, "on_each_pair's_order": {"agree": 1, "disagree": 0}, "mean_difference": -17.1, "mean_absolute_difference_as_percent_of_the_mean_size": 18.4, "mean_absolute_difference_in_changes_between_members_as_percent_of_their_mean_size": 2.4}, "LDA against r²SCAN+rVV10": {"on_each_member's_sign": {"agree": 2, "disagree": 0}, "on_each_pair's_order": {"agree": 1, "disagree": 0}, "mean_difference": -10.8, "mean_absolute_difference_as_percent_of_the_mean_size": 11.6, "mean_absolute_difference_in_changes_between_members_as_percent_of_their_mean_size": 55.4}, "HSE06 against r²SCAN+rVV10": {"on_each_member's_sign": {"agree": 2, "disagree": 0}, "on_each_pair's_order": {"agree": 0, "disagree": 0, "too_close_to_tell": 1}, "mean_difference": -22.2, "mean_absolute_difference_as_percent_of_the_mean_size": 24.0, "mean_absolute_difference_in_changes_between_members_as_percent_of_their_mean_size": 97.6}}}, {"quantity": "the best-oriented polar phase's energy over that of the polar phase in the film's named orientation, in meV per formula unit", "methods_and_checks": ["DFT, from structures that the learned potential PET-MAD proposed. Each semilocal functional has its own relaxations, and any other method is a single point on those of r²SCAN+rVV10. A film is a bulk cell, strained from its own composition's stress-free polar phase. This phase takes its lowest orientation on that plane in r²SCAN+rVV10, while the polar one that it's set against isn't turned. The other methods mostly keep that orientation, which needn't be their lowest. The nearest checks against measurements follow, for r²SCAN+rVV10. The tetragonal phase's energy over the monoclinic's at 0 K, against the heats of that change in hot HfO2 and ZrO2: 28% too high on 2 values (mark 30%); the change is 98% off. This missed our marks. Whether the dopants with which one lab found a high remanent polarisation (Y, La, Sr, Ba, Nd, Sm and Er) favour polar over monoclinic HfO2, at 6.25%, more than those with a low one (Al, Ga, In, Mg, Co and Ni): 42 of 42 pairs go the right way. This met our marks. The order within either group wasn't tested. Which way HfO2's phases move with more Y, Sr, Ba, Mg or Ce, against experiment: 5 of 6 go the right way. This met our marks. The wrong one is Mg's."], "members": [{"member": "Si", "note": "No value, as the polar phase relaxed to a structure nearer to the monoclinic phase."}, {"member": "Ge", "note": "No value, as the polar phase relaxed to a structure nearer to the monoclinic phase."}, {"member": "Ce", "r²SCAN+rVV10": -21.0, "r²SCAN": -21.3, "PBEsol": -19.2, "LDA": -18.8, "HSE06": -20.9}, {"member": "Ti", "note": "The polar phase isn't kept in r²SCAN.", "r²SCAN+rVV10": -21.8, "PBEsol": -19.6, "LDA": -19.3, "HSE06": -22.1}], "agreement": {"margin": 2.0, "all methods": {"on_each_member's_sign": {"agree": 2, "disagree": 0}, "on_each_pair's_order": {"agree": 0, "disagree": 0, "too_close_to_tell": 1}}, "PBEsol against r²SCAN+rVV10": {"on_each_member's_sign": {"agree": 2, "disagree": 0}, "on_each_pair's_order": {"agree": 0, "disagree": 0, "too_close_to_tell": 1}, "mean_difference": 2.0, "mean_absolute_difference_as_percent_of_the_mean_size": 9.3, "mean_absolute_difference_in_changes_between_members_as_percent_of_their_mean_size": null}, "LDA against r²SCAN+rVV10": {"on_each_member's_sign": {"agree": 2, "disagree": 0}, "on_each_pair's_order": {"agree": 0, "disagree": 0, "too_close_to_tell": 1}, "mean_difference": 2.35, "mean_absolute_difference_as_percent_of_the_mean_size": 11.0, "mean_absolute_difference_in_changes_between_members_as_percent_of_their_mean_size": null}, "HSE06 against r²SCAN+rVV10": {"on_each_member's_sign": {"agree": 2, "disagree": 0}, "on_each_pair's_order": {"agree": 0, "disagree": 0, "too_close_to_tell": 1}, "mean_difference": -0.1, "mean_absolute_difference_as_percent_of_the_mean_size": 0.9, "mean_absolute_difference_in_changes_between_members_as_percent_of_their_mean_size": null}}}, {"quantity": "the polar phase's gap, in eV", "methods_and_checks": ["DFT, from structures that the learned potential PET-MAD proposed. Each semilocal functional has its own relaxations, and any other method is a single point on those of r²SCAN+rVV10. A film is a bulk cell, strained from its own composition's stress-free polar phase. The gap counts a defect's level. The nearest checks against measurements follow. The HSE06 gap, against a film of Hf0.5Zr0.5O2: 6% too high on 1 value (mark 10%). This met our marks."], "members": [{"member": "Si", "note": "No value, as the polar phase relaxed to a structure nearer to the monoclinic phase."}, {"member": "Ge", "note": "No value, as the polar phase relaxed to a structure nearer to the monoclinic phase."}, {"member": "Ce", "r²SCAN+rVV10": 2.23, "r²SCAN": 2.22, "PBEsol": 1.97, "LDA": 2.01, "HSE06": 3.8}, {"member": "Ti", "note": "The polar phase isn't kept in r²SCAN.", "r²SCAN+rVV10": 3.52, "PBEsol": 3.12, "LDA": 3.07, "HSE06": 4.79}], "agreement": {"margin": 0.03, "all methods": {"on_each_member's_sign": {"agree": 2, "disagree": 0}, "on_each_pair's_order": {"agree": 1, "disagree": 0}}, "PBEsol against r²SCAN+rVV10": {"on_each_member's_sign": {"agree": 2, "disagree": 0}, "on_each_pair's_order": {"agree": 1, "disagree": 0}, "mean_difference": -0.33, "mean_absolute_difference_as_percent_of_the_mean_size": 11.5, "mean_absolute_difference_in_changes_between_members_as_percent_of_their_mean_size": 10.9}, "LDA against r²SCAN+rVV10": {"on_each_member's_sign": {"agree": 2, "disagree": 0}, "on_each_pair's_order": {"agree": 1, "disagree": 0}, "mean_difference": -0.335, "mean_absolute_difference_as_percent_of_the_mean_size": 11.7, "mean_absolute_difference_in_changes_between_members_as_percent_of_their_mean_size": 17.8}, "HSE06 against r²SCAN+rVV10": {"on_each_member's_sign": {"agree": 2, "disagree": 0}, "on_each_pair's_order": {"agree": 1, "disagree": 0}, "mean_difference": 1.42, "mean_absolute_difference_as_percent_of_the_mean_size": 49.4, "mean_absolute_difference_in_changes_between_members_as_percent_of_their_mean_size": 23.3}}}, {"quantity": "the barrier on the lowest free path found, in meV per formula unit", "methods_and_checks": ["DFT, from structures that the learned potential PET-MAD proposed. Each semilocal functional has its own relaxations, and any other method is a single point on those of r²SCAN+rVV10. A film is a bulk cell, strained from its own composition's stress-free polar phase. A barrier is its top over the starting state, so it leaves out the larger climb from any lower structure on the way. On a free path the rows of atoms needn't reverse in step, so its barrier depends on the cell's size. The main method is r²SCAN+rVV10. The other methods have only the saddle that is highest in the main one. Barriers have no measured values. The nearest checks against measurements follow, for r²SCAN+rVV10. The steepest slope of a uniform reversal's energy against its polarisation, on the route where it's least, against the coercive fields along c of (111) HfO2 films with Ce, Y or Zr: 7.7 times as large on 5 values (mark 50%). This missed our marks. Films switch by nuclei and moving walls."], "members": [{"member": "Si", "note": "No value, as the polar phase relaxed to a structure nearer to the monoclinic phase."}, {"member": "Ge", "note": "No value, as the polar phase relaxed to a structure nearer to the monoclinic phase."}, {"member": "Ce", "note": "Its rows are in step at its top. Its own record lists a doubt. In PET-MAD the free path passes through a structure 90 meV per formula unit below both polar states. The barrier that is given counts from the start, and the climb out of that structure is larger. The structure found as the free path's top lies no higher than an end of its path in HSE06 (-2.1 meV per formula unit), so it's no top there, and isn't given as a barrier.", "r²SCAN+rVV10": 6.2, "r²SCAN": 0.6, "PBEsol": 4.8, "LDA": 11.2}, {"member": "Ti", "note": "The polar phase isn't kept in r²SCAN. Its rows are in step at its top. Not every route had a reversed state to search towards. Its own record lists a doubt. In PET-MAD the free path passes through a structure 97 meV per formula unit below both polar states. The barrier that is given counts from the start, and the climb out of that structure is larger. The structure found as the free path's top lies no higher than an end of its path in HSE06 (1.1 meV per formula unit), so it's no top there, and isn't given as a barrier.", "r²SCAN+rVV10": 4.6, "PBEsol": 3.3, "LDA": 6.4}], "agreement": {"margin": 2.0, "all methods": {"on_each_member's_sign": {"agree": 1, "disagree": 0, "too_close_to_tell": 1}, "on_each_pair's_order": {"agree": 0, "disagree": 0, "too_close_to_tell": 1}}, "PBEsol against r²SCAN+rVV10": {"on_each_member's_sign": {"agree": 2, "disagree": 0}, "on_each_pair's_order": {"agree": 0, "disagree": 0, "too_close_to_tell": 1}, "mean_difference": -1.35, "mean_absolute_difference_as_percent_of_the_mean_size": 25.0, "mean_absolute_difference_in_changes_between_members_as_percent_of_their_mean_size": null}, "LDA against r²SCAN+rVV10": {"on_each_member's_sign": {"agree": 2, "disagree": 0}, "on_each_pair's_order": {"agree": 0, "disagree": 0, "too_close_to_tell": 1}, "mean_difference": 3.4, "mean_absolute_difference_as_percent_of_the_mean_size": 63.0, "mean_absolute_difference_in_changes_between_members_as_percent_of_their_mean_size": null}}}, {"quantity": "the polarisation that reverses by the tetragonal structure, in μC/cm²", "methods_and_checks": ["DFT, from structures that the learned potential PET-MAD proposed. Each semilocal functional has its own relaxations, and any other method is a single point on those of r²SCAN+rVV10. A film is a bulk cell, strained from its own composition's stress-free polar phase. The nearest checks against measurements follow, for r²SCAN+rVV10. The polarisation by the tetragonal route, against spontaneous ones inferred from Y-doped HfO2 films: 12% off on 3 values (mark 20%). This met our marks. That polarisation, against √3 times the remanent one of (111) HfO2 films with Ce, Y or Zr: 2.1 times as large on 5 values (mark 20%); the changes are 46% off; 2 of 2 go the right way. This missed our marks. A remanent value counts only the part of a film that is polar and switches."], "members": [{"member": "Si", "note": "No value, as the polar phase relaxed to a structure nearer to the monoclinic phase."}, {"member": "Ge", "note": "No value, as the polar phase relaxed to a structure nearer to the monoclinic phase."}, {"member": "Ce", "r²SCAN+rVV10": 38.7, "r²SCAN": 34.5, "PBEsol": 39.4, "LDA": 44.1}, {"member": "Ti", "note": "The polar phase isn't kept in r²SCAN.", "r²SCAN+rVV10": 37.1, "PBEsol": 38.1, "LDA": 43.7}], "agreement": {"margin": 0.3, "all methods": {"on_each_member's_sign": {"agree": 2, "disagree": 0}, "on_each_pair's_order": {"agree": 1, "disagree": 0}}, "PBEsol against r²SCAN+rVV10": {"on_each_member's_sign": {"agree": 2, "disagree": 0}, "on_each_pair's_order": {"agree": 1, "disagree": 0}, "mean_difference": 0.85, "mean_absolute_difference_as_percent_of_the_mean_size": 2.2, "mean_absolute_difference_in_changes_between_members_as_percent_of_their_mean_size": 18.8}, "LDA against r²SCAN+rVV10": {"on_each_member's_sign": {"agree": 2, "disagree": 0}, "on_each_pair's_order": {"agree": 1, "disagree": 0}, "mean_difference": 6.0, "mean_absolute_difference_as_percent_of_the_mean_size": 15.8, "mean_absolute_difference_in_changes_between_members_as_percent_of_their_mean_size": 75.0}}}]}